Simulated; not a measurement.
{"formula": "Zr3Bi", "space_group": "I-4", "property": "electric field gradients and quadrupole couplings", "method": {"name": "r²SCAN", "program": "dft", "known_error": "In our tests on 74 crystals, 83 quadrupole couplings of various elements lay typically 10% from the measured ones, and within 25% four times in five, though small ones can be far off."}, "notes": ["The gradients are for atoms at rest. Vzz is the tensor's principal value of largest size. A coupling is the size of eQVzz/h, for the isotope's tabulated quadrupole moment Q (Stone, IAEA, INDC(NDS)-0833, 2021, and for Bi arXiv:2503.19488). A site's number counts its element's sites in the structure's order. The gradients are calculated with harder PAW data than usual, which can change the gradients at elements other than Bi by about a tenth.", "Spin–orbit coupling is left out, which can move the gradients at and beside Bi. In our tests it moved some heavy elements' by next to nothing, and Bi's in Bi₂Se₃ by over half."], "caution": "Some of these results are doubtful; see the notes after them.", "structure": {"cell": {"a": 11.516, "c": 5.828}, "sites": [["Zr", "8g", 0.0243, 0.1452, 0.2224], ["Zr", "8g", 0.0801, 0.6049, 0.0487], ["Zr", "8g", 0.1849, 0.7142, 0.4823], ["Bi", "8g", 0.034, 0.2111, 0.7209]], "relaxed_in": "r²SCAN", "starting_structure": "a calculated one from the Materials Project"}, "values": {"sites": {"Zr1": {"Vzz_1e21_V_per_m2": -7.63, "asymmetry": 0.58, "isotope": "91Zr", "quadrupole_coupling_size_MHz": 32.5, "highest_NQR_line_MHz": 9.2}, "Zr2": {"Vzz_1e21_V_per_m2": -4.89, "asymmetry": 0.71, "isotope": "91Zr", "quadrupole_coupling_size_MHz": 20.8, "highest_NQR_line_MHz": 5.77}, "Zr3": {"Vzz_1e21_V_per_m2": -6.24, "asymmetry": 0.48, "isotope": "91Zr", "quadrupole_coupling_size_MHz": 26.5, "highest_NQR_line_MHz": 7.64}, "Bi": {"Vzz_1e21_V_per_m2": 13.9, "asymmetry": 0.09, "Vzz_axis": "at 82° to its shortest bond (to Zr)", "isotope": "209Bi", "quadrupole_coupling_size_MHz": 142, "highest_NQR_line_MHz": 23.7}}}, "ground_state": {"method": "r²SCAN", "program": "dft", "energy_above_hull_meV_per_atom": 0, "magnetic_order": "none"}, "notes_on_the_results": {"notes": ["Among the atoms of Bi, Vzz lies along 4 different directions.", "By Löwdin's projections, Bi's p orbital along the axis of Vzz holds 1.24 electrons, and the two across it 1.26 each on average. These counts move charge from anions to cations, so they compare only between sites with like neighbours, and to about 0.03 electron. In our tests an imbalance of under 0.2 electron followed the gradient poorly.", "At Zr1, Zr2 and Zr3, a coarser mesh of k-points may change the gradient by up to a quarter, or by 0.04 × 10²¹ V/m² where it is small."]}, "run_times": {"this_property": ["r²SCAN single point with electric field gradients, 2 runs (16 atoms, 800 eV cutoff): 54 s (320 k-points) and 93 s (648 k-points) on 16 vCPUs (AMD EPYC).", "r²SCAN single point (16 atoms, 320 k-points): 39 s on 16 vCPUs (AMD EPYC).", "Together these used 50 vCPU-minutes."]}}